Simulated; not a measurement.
{"formula": "Y4Sc", "space_group": "I4/mmm", "property": "orbital make-up of the electronic states", "method": {"name": "r²SCAN, with Löwdin's projections of the states", "program": "our DFT code", "known_error": "In our tests on 61 crystals, our DFT code and VASP agreed within 0.05 eV on a centre and 1 point on a share nine times in ten, but another choice of orbitals often changes a share by 10 to 60% of itself, and typically moves a centre by 0.1 eV, or by 0.3 for an early metal's d and 0.7 for a metal's p."}, "notes": ["Our DFT code projects the states on free atoms' orbitals, made orthogonal by Löwdin's method, and our own script averages over energy, so counts and shares are approximate.", "The remaining notes are on the crystal's structure and ground state.", "r²SCAN can give a metal moments that are too large, or that the real one lacks, and can choose the wrong order."], "structure": {"cell": {"a": 3.682, "c": 23.338}, "sites": [["Y", "4e", 0, 0, 0.1983], ["Y", "4e", 0, 0, 0.4041], ["Sc", "2a", 0, 0, 0]], "relaxed_in": "r²SCAN", "starting_structure": "a calculated one from the Alexandria database"}, "values": {"filled_shells": null, "shares_at_the_fermi_level_percent": null}, "ground_state": {"method": "r²SCAN", "program": "our DFT code", "energy_above_hull_meV_per_atom": 68, "magnetic_order": "ferromagnetic"}, "notes_on_the_results": {"notes": ["A run for this analysis departs from the ground state's: the energy differs by over 25 meV per atom and a moment differs by 0.34 μB. So one of the two isn't converged, or they are in different states. For that reason its figures, which follow, don't count as the crystal's values. Filled states per atom, of the shells that this analysis covers, with their centre, and in brackets their mean energies around the 10% and the 90% mark: Y 4d, 2.1 electrons at −0.91 eV (−2.02 to −0.15); Sc 3d, 1.7 electrons at −0.79 eV (−1.83 to −0.13). Energies are from the Fermi level, and states are counted down to −17 eV. A shell may have gaps between its marks, and a little weight in a distant band can pull either one far out. The d shells of Y and Sc are wide enough to take in part of their neighbours' states, so their counts can be too high.", "A run for this analysis departs from the ground state's: the energy differs by over 25 meV per atom and a moment differs by 0.34 μB. So one of the two isn't converged, or they are in different states. For that reason its figures, which follow, don't count as the crystal's values. States at the Fermi level, per eV and per atom of each element: Y 4d 0.873 and Sc 3d 0.719. So the states there are 71% Y 4d, 15% Sc 3d and 14% in other orbitals. The d shells of Y and Sc are wide enough to take in part of their neighbours' states, so their shares can be too high. All the states, of both spins, per eV and atom: 0.985 at the Fermi level. Below it they average 1.510 over 0.3 eV and 1.214 over 1.5 eV, and above it 1.824 and 1.675. Averaged over about 0.1 eV, the curve that gives those means has 1.677 at its own Fermi level, so the figures at the Fermi level depend much on how the states are smeared and sampled. Within 1.5 eV of the Fermi level, and averaged over about 0.1 eV, that density is highest (2.02) at +1.05 eV. It is lowest (0.92) at −1.15 eV."]}, "run_times": {"this_property": ["Our DFT code, r²SCAN single point with density of states, 4 runs (5 atoms, 18×18×18 k-mesh for the density of states, spin-polarised): from 65 s (10×10×10 k-mesh) to 1.9 min (15×15×15 k-mesh) on 16 vCPUs (AMD EPYC), summing to 6.2 min."]}}